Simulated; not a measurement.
{"material": "amorphous Ga₀.₇Ta₀.₃O₁.₈ on GaN", "family": "amorphous insulators on GaN and silicon carbide", "design": {"channel": "GaN", "host": "Ga", "guest": "Ta", "share": 0.3, "nitrogen": 0}, "what": "one periodic stack of amorphous Ga₀.₇Ta₀.₃O₁.₈ and GaN(0001), with two interfaces", "formula": "Ga148Ta12H18N120O81", "method": "Quenched from the melt with the learned potential PET-MAD, and partly relaxed in r²SCAN with the channel's inner planes held. The barriers use this stack's line-up, HSE06 edges for the channel, and dielectric-dependent PBE0 edges for the vibrating glass. The channel is two mirrored halves, whose backs are capped with hydrogen and face each other across a gap.", "check_against_measurements": {"summary": "Barriers for holes were compared with 18 photoemission values from three groups, mostly of simple oxides on GaN. A change of insulator within one group's values was 0.63 eV off, against 1.03 eV for predicting no change, but among the metal oxides alone it was hardly better than predicting no change. Barriers for electrons failed the same check (1.6 eV off, no better than no change), and oxynitrides, the interface's own dipole and the other properties are unchecked.", "properties": {"barrier for holes": {"bar": "missed, with an error in a change of 0.63 eV, where 0.5 was allowed and predicting no change gives 1.03", "least_change_taken_as_resolved": "0.65 eV"}}, "failed": {"barrier for electrons": "an error in a change of 1.63 eV, against a bar of 0.50 and 1.60 for predicting no change"}}, "caveats": ["The hybrid's gaps of these glasses can miss those of real films by about 2 eV either way. Silica's is 9.9 eV against a measured 8.9 (Afanas'ev and Stesmans, 2000), and MgO's barriers on GaN are 2.3 eV for holes and 0.1 for electrons, against a measured 1.2 and 2.8 (Supardan and colleagues, 2019)."], "caution": "Some of these results are doubtful; see the notes after them.", "against_photoemission": "This very pair wasn't compared. In the check's Ga₂O₃ on GaN, the insulator's conduction edge over the channel's valence edge is 0.38 eV below one group's measured value, and the barrier for holes is within 0.1 eV of one group's measured value. This design may miss by another amount.", "quench_ps": 13.8, "barriers_ev": {"electrons": 1.623, "holes": 0.877}, "r2scan_gap_at_one_k_point_ev": 2.285, "largest_force_left_ev_angstrom": 0.134, "structure_from_learned_potential": {"lattice_angstrom": [[9.567, 5.524, 0.0], [-9.567, 5.524, 0.0], [0.0, 0.0, 46.61]], "sites_fractional": [["Ga", 0.0069, 0.5053, 0.6035], ["Ga", 0.1688, 0.8392, 0.6005], ["Ga", 0.0007, 0.0074, 0.6002], ["Ga", 0.1686, 0.3351, 0.6009], ["Ga", 0.3372, 0.6716, 0.5998], ["Ga", 0.3359, 0.1698, 0.6052], ["Ga", 0.5001, 0.4978, 0.6021], ["Ga", 0.6685, 0.8328, 0.6031], ["Ga", 0.5052, 0.0047, 0.6029], ["Ga", 0.6647, 0.3323, 0.6013], ["Ga", 0.8355, 0.673, 0.6002], ["Ga", 0.8342, 0.1709, 0.6018], ["N", 0.1685, 0.6714, 0.5879], ["N", 0.3383, 0.0048, 0.5892], ["N", 0.1722, 0.1711, 0.588], ["N", 0.3351, 0.5024, 0.5882], ["N", 0.5036, 0.8379, 0.5881], ["N", 0.4986, 0.3311, 0.5877], ["N", 0.6652, 0.6653, 0.588], ["N", 0.832, 0.0026, 0.5883], ["N", 0.6693, 0.1687, 0.5878], ["N", 0.837, 0.5028, 0.5901], ["N", 0.0026, 0.8403, 0.5872], ["N", 0.0014, 0.3378, 0.5883], ["Ga", 0.1666, 0.6671, 0.5461], ["Ga", 0.3349, 0.0017, 0.5469], ["Ga", 0.1686, 0.1675, 0.5463], ["Ga", 0.3339, 0.5, 0.5462], ["Ga", 0.5011, 0.8347, 0.5464], ["Ga", 0.499, 0.3323, 0.5464], ["Ga", 0.6657, 0.6663, 0.5463], ["Ga", 0.8326, 0.0001, 0.5463], ["Ga", 0.6668, 0.1665, 0.5462], ["Ga", 0.834, 0.5, 0.5469], ["Ga", 0.0006, 0.8345, 0.5457], ["Ga", 1.0, 0.334, 0.5464], ["N", 0.0, 0.5, 0.5325], ["N", 0.1667, 0.8333, 0.5325], ["N", 0.0, 0.0, 0.5325], ["N", 0.1667, 0.3333, 0.5325], ["N", 0.3333, 0.6667, 0.5325], ["N", 0.3333, 0.1667, 0.5325], ["N", 0.5, 0.5, 0.5325], ["N", 0.6667, 0.8333, 0.5325], ["N", 0.5, 0.0, 0.5325], ["N", 0.6667, 0.3333, 0.5325], ["N", 0.8333, 0.6667, 0.5325], ["N", 0.8333, 0.1667, 0.5325], ["Ga", 0.0, 0.5, 0.4905], ["Ga", 0.1667, 0.8333, 0.4905], ["Ga", 0.0, 0.0, 0.4905], ["Ga", 0.1667, 0.3333, 0.4905], ["Ga", 0.3333, 0.6667, 0.4905], ["Ga", 0.3333, 0.1667, 0.4905], ["Ga", 0.5, 0.5, 0.4905], ["Ga", 0.6667, 0.8333, 0.4905], ["Ga", 0.5, 0.0, 0.4905], ["Ga", 0.6667, 0.3333, 0.4905], ["Ga", 0.8333, 0.6667, 0.4905], ["Ga", 0.8333, 0.1667, 0.4905], ["N", 0.1667, 0.6667, 0.4768], ["N", 0.3333, 1.0, 0.4768], ["N", 0.1667, 0.1667, 0.4768], ["N", 0.3333, 0.5, 0.4768], ["N", 0.5, 0.8333, 0.4768], ["N", 0.5, 0.3333, 0.4768], ["N", 0.6667, 0.6667, 0.4768], ["N", 0.8333, 1.0, 0.4768], ["N", 0.6667, 0.1667, 0.4768], ["N", 0.8333, 0.5, 0.4768], ["N", 0.0, 0.8333, 0.4768], ["N", 1.0, 0.3333, 0.4768], ["Ga", 0.1667, 0.6667, 0.4348], ["Ga", 0.3333, 1.0, 0.4348], ["Ga", 0.1667, 0.1667, 0.4348], ["Ga", 0.3333, 0.5, 0.4348], ["Ga", 0.5, 0.8333, 0.4348], ["Ga", 0.5, 0.3333, 0.4348], ["Ga", 0.6667, 0.6667, 0.4348], ["Ga", 0.8333, 1.0, 0.4348], ["Ga", 0.6667, 0.1667, 0.4348], ["Ga", 0.8333, 0.5, 0.4348], ["Ga", 0.0, 0.8333, 0.4348], ["Ga", 1.0, 0.3333, 0.4348], ["N", 0.0, 0.5, 0.4211], ["N", 0.1667, 0.8333, 0.4211], ["N", 0.0, 0.0, 0.4211], ["N", 0.1667, 0.3333, 0.4211], ["N", 0.3333, 0.6667, 0.4211], ["N", 0.3333, 0.1667, 0.4211], ["N", 0.5, 0.5, 0.4211], ["N", 0.6667, 0.8333, 0.4211], ["N", 0.5, 0.0, 0.4211], ["N", 0.6667, 0.3333, 0.4211], ["N", 0.8333, 0.6667, 0.4211], ["N", 0.8333, 0.1667, 0.4211], ["Ga", 0.0, 0.5, 0.3791], ["Ga", 0.1667, 0.8333, 0.3791], ["Ga", 0.0, 0.0, 0.3791], ["Ga", 0.1667, 0.3333, 0.3791], ["Ga", 0.3333, 0.6667, 0.3791], ["Ga", 0.3333, 0.1667, 0.3791], ["Ga", 0.5, 0.5, 0.3791], ["Ga", 0.6667, 0.8333, 0.3791], ["Ga", 0.5, 0.0, 0.3791], ["Ga", 0.6667, 0.3333, 0.3791], ["Ga", 0.8333, 0.6667, 0.3791], ["Ga", 0.8333, 0.1667, 0.3791], ["N", 0.1667, 0.6667, 0.3654], ["N", 0.3333, 1.0, 0.3654], ["N", 0.1667, 0.1667, 0.3654], ["N", 0.3333, 0.5, 0.3654], ["N", 0.5, 0.8333, 0.3654], ["N", 0.5, 0.3333, 0.3654], ["N", 0.6667, 0.6667, 0.3654], ["N", 0.8333, 1.0, 0.3654], ["N", 0.6667, 0.1667, 0.3654], ["N", 0.8333, 0.5, 0.3654], ["N", 0.0, 0.8333, 0.3654], ["N", 1.0, 0.3333, 0.3654], ["H", 0.3333, 1.0, 0.3435], ["H", 0.1667, 0.1667, 0.3435], ["H", 0.3333, 0.5, 0.3435], ["H", 0.5, 0.8333, 0.3435], ["H", 0.6667, 0.6667, 0.3435], ["H", 0.6667, 0.1667, 0.3435], ["H", 0.8333, 0.5, 0.3435], ["H", 0.0, 0.8333, 0.3435], ["H", 1.0, 0.3333, 0.3435], ["Ga", 0.0125, 0.5058, 0.0039], ["Ga", 0.1651, 0.8382, 0.0008], ["Ga", 0.9896, 0.9886, 0.9972], ["Ga", 0.1668, 0.3342, 0.9987], ["Ga", 0.337, 0.6747, 0.0025], ["Ga", 0.3301, 0.1672, 0.0015], ["Ga", 0.5011, 0.5011, 0.0009], ["Ga", 0.6662, 0.8348, 0.9972], ["Ga", 0.4953, 0.0011, 0.0002], ["Ga", 0.6603, 0.3309, 0.004], ["Ga", 0.8357, 0.6604, 0.0006], ["Ga", 0.8337, 0.1786, 0.9983], ["N", 0.1717, 0.6762, 0.0154], ["N", 0.3316, 0.002, 0.0148], ["N", 0.1583, 0.1622, 0.0117], ["N", 0.334, 0.503, 0.0134], ["N", 0.5039, 0.8388, 0.0141], ["N", 0.4955, 0.3342, 0.0155], ["N", 0.6705, 0.6696, 0.0125], ["N", 0.8297, 0.006, 0.011], ["N", 0.6626, 0.1644, 0.014], ["N", 0.8353, 0.494, 0.0152], ["N", 0.9965, 0.83, 0.0149], ["N", 0.0039, 0.334, 0.0146], ["Ga", 0.1676, 0.6688, 0.0568], ["Ga", 0.3333, 0.0, 0.0561], ["Ga", 0.1644, 0.1654, 0.0547], ["Ga", 0.3331, 0.4998, 0.0556], ["Ga", 0.5016, 0.8348, 0.0557], ["Ga", 0.499, 0.3334, 0.0567], ["Ga", 0.6677, 0.668, 0.055], ["Ga", 0.8328, 0.0008, 0.054], ["Ga", 0.6665, 0.1654, 0.0558], ["Ga", 0.8339, 0.4998, 0.0566], ["Ga", 0.9998, 0.8334, 0.0559], ["Ga", 0.0003, 0.3322, 0.056], ["N", 0.0, 0.5, 0.0695], ["N", 0.1667, 0.8333, 0.0695], ["N", 0.0, 0.0, 0.0695], ["N", 0.1667, 0.3333, 0.0695], ["N", 0.3333, 0.6667, 0.0695], ["N", 0.3333, 0.1667, 0.0695], ["N", 0.5, 0.5, 0.0695], ["N", 0.6667, 0.8333, 0.0695], ["N", 0.5, 0.0, 0.0695], ["N", 0.6667, 0.3333, 0.0695], ["N", 0.8333, 0.6667, 0.0695], ["N", 0.8333, 0.1667, 0.0695], ["Ga", 0.0, 0.5, 0.1114], ["Ga", 0.1667, 0.8333, 0.1114], ["Ga", 0.0, 0.0, 0.1114], ["Ga", 0.1667, 0.3333, 0.1114], ["Ga", 0.3333, 0.6667, 0.1114], ["Ga", 0.3333, 0.1667, 0.1114], ["Ga", 0.5, 0.5, 0.1114], ["Ga", 0.6667, 0.8333, 0.1114], ["Ga", 0.5, 0.0, 0.1114], ["Ga", 0.6667, 0.3333, 0.1114], ["Ga", 0.8333, 0.6667, 0.1114], ["Ga", 0.8333, 0.1667, 0.1114], ["N", 0.1667, 0.6667, 0.1252], ["N", 0.3333, 1.0, 0.1252], ["N", 0.1667, 0.1667, 0.1252], ["N", 0.3333, 0.5, 0.1252], ["N", 0.5, 0.8333, 0.1252], ["N", 0.5, 0.3333, 0.1252], ["N", 0.6667, 0.6667, 0.1252], ["N", 0.8333, 1.0, 0.1252], ["N", 0.6667, 0.1667, 0.1252], ["N", 0.8333, 0.5, 0.1252], ["N", 0.0, 0.8333, 0.1252], ["N", 1.0, 0.3333, 0.1252], ["Ga", 0.1667, 0.6667, 0.1672], ["Ga", 0.3333, 1.0, 0.1672], ["Ga", 0.1667, 0.1667, 0.1672], ["Ga", 0.3333, 0.5, 0.1672], ["Ga", 0.5, 0.8333, 0.1672], ["Ga", 0.5, 0.3333, 0.1672], ["Ga", 0.6667, 0.6667, 0.1672], ["Ga", 0.8333, 1.0, 0.1672], ["Ga", 0.6667, 0.1667, 0.1672], ["Ga", 0.8333, 0.5, 0.1672], ["Ga", 0.0, 0.8333, 0.1672], ["Ga", 1.0, 0.3333, 0.1672], ["N", 0.0, 0.5, 0.1809], ["N", 0.1667, 0.8333, 0.1809], ["N", 0.0, 0.0, 0.1809], ["N", 0.1667, 0.3333, 0.1809], ["N", 0.3333, 0.6667, 0.1809], ["N", 0.3333, 0.1667, 0.1809], ["N", 0.5, 0.5, 0.1809], ["N", 0.6667, 0.8333, 0.1809], ["N", 0.5, 0.0, 0.1809], ["N", 0.6667, 0.3333, 0.1809], ["N", 0.8333, 0.6667, 0.1809], ["N", 0.8333, 0.1667, 0.1809], ["Ga", 0.0, 0.5, 0.2229], ["Ga", 0.1667, 0.8333, 0.2229], ["Ga", 0.0, 0.0, 0.2229], ["Ga", 0.1667, 0.3333, 0.2229], ["Ga", 0.3333, 0.6667, 0.2229], ["Ga", 0.3333, 0.1667, 0.2229], ["Ga", 0.5, 0.5, 0.2229], ["Ga", 0.6667, 0.8333, 0.2229], ["Ga", 0.5, 0.0, 0.2229], ["Ga", 0.6667, 0.3333, 0.2229], ["Ga", 0.8333, 0.6667, 0.2229], ["Ga", 0.8333, 0.1667, 0.2229], ["N", 0.1667, 0.6667, 0.2366], ["N", 0.3333, 1.0, 0.2366], ["N", 0.1667, 0.1667, 0.2366], ["N", 0.3333, 0.5, 0.2366], ["N", 0.5, 0.8333, 0.2366], ["N", 0.5, 0.3333, 0.2366], ["N", 0.6667, 0.6667, 0.2366], ["N", 0.8333, 1.0, 0.2366], ["N", 0.6667, 0.1667, 0.2366], ["N", 0.8333, 0.5, 0.2366], ["N", 0.0, 0.8333, 0.2366], ["N", 1.0, 0.3333, 0.2366], ["H", 0.3333, 1.0, 0.2585], ["H", 0.1667, 0.1667, 0.2585], ["H", 0.3333, 0.5, 0.2585], ["H", 0.5, 0.8333, 0.2585], ["H", 0.6667, 0.6667, 0.2585], ["H", 0.6667, 0.1667, 0.2585], ["H", 0.8333, 0.5, 0.2585], ["H", 0.0, 0.8333, 0.2585], ["H", 1.0, 0.3333, 0.2585], ["O", 0.4663, 0.1702, 0.9175], ["O", 0.1742, 0.0229, 0.9124], ["O", 0.1401, 0.0395, 0.744], ["Ta", 0.6805, 0.9172, 0.7169], ["Ga", 0.9239, 0.0736, 0.8365], ["Ta", 0.3449, 0.3536, 0.8358], ["O", 0.8434, 0.1913, 0.6423], ["O", 0.23, 0.2476, 0.8062], ["Ga", 0.7636, 0.3431, 0.7233], ["O", 0.1544, 0.8502, 0.6405], ["O", 0.5823, 0.4299, 0.9084], ["O", 0.2421, 0.7184, 0.8058], ["Ga", 0.0884, 0.6962, 0.6636], ["Ga", 0.0283, 0.1034, 0.7305], ["O", 0.2685, 0.989, 0.858], ["O", 0.0937, 0.2791, 0.7489], ["O", 0.0572, 0.5385, 0.6434], ["Ga", 0.0981, 0.3864, 0.7175], ["O", 0.7198, 0.7317, 0.7654], ["O", 0.1264, 0.5441, 0.9092], ["O", 0.7015, 0.2783, 0.8103], ["O", 0.9608, 0.206, 0.8076], ["O", 0.3184, 0.1492, 0.6453], ["O", 0.0147, 0.9089, 0.6847], ["Ga", 0.9651, 0.795, 0.9436], ["O", 0.7151, 0.062, 0.6922], ["O", 0.1375, 0.7069, 0.8582], ["Ga", 0.1483, 0.0064, 0.657], ["Ga", 0.1924, 0.0826, 0.8748], ["Ga", 0.8058, 0.6206, 0.7638], ["O", 0.4305, 0.3109, 0.6997], ["O", 0.3465, 0.9238, 0.7376], ["O", 0.7395, 0.2124, 0.7498], ["Ta", 0.8544, 0.4266, 0.9498], ["O", 0.1788, 0.3678, 0.9594], ["O", 0.4012, 0.589, 0.9209], ["Ga", 0.1398, 0.7091, 0.8962], ["Ga", 0.8634, 0.7475, 0.8262], ["Ga", 0.6842, 0.4213, 0.8236], ["O", 0.8422, 0.0046, 0.7403], ["O", 0.6625, 0.3509, 0.9641], ["O", 0.0447, 0.5231, 0.9638], ["Ga", 0.2103, 0.5131, 0.6577], ["Ta", 0.307, 0.0095, 0.9347], ["Ga", 0.1299, 0.3162, 0.7876], ["O", 0.3644, 0.2596, 0.8695], ["O", 0.6597, 0.2799, 0.6904], ["O", 0.5135, 0.4086, 0.8195], ["O", 0.5625, 0.1264, 0.8678], ["O", 0.035, 0.2047, 0.6967], ["O", 0.3223, 0.6958, 0.9625], ["O", 0.8528, 0.7148, 0.6386], ["O", 0.4819, 0.4457, 0.6399], ["Ta", 0.8381, 0.7365, 0.6769], ["Ta", 0.5837, 0.9725, 0.8681], ["O", 0.9191, 0.9096, 0.9622], ["O", 0.9345, 0.6409, 0.6889], ["Ga", 0.5738, 0.6417, 0.9371], ["O", 0.529, 0.8031, 0.7445], ["O", 0.5279, 0.7128, 0.7999], ["O", 0.3457, 0.6763, 0.6401], ["O", 0.8115, 0.6904, 0.8626], ["Ta", 0.2117, 0.8517, 0.8296], ["Ta", 0.2981, 0.0341, 0.7584], ["O", 0.3531, 0.1767, 0.9623], ["Ga", 0.5184, 0.6441, 0.7628], ["Ta", 0.5476, 0.3706, 0.6681], ["Ta", 0.8042, 0.2279, 0.7872], ["Ga", 0.9956, 0.1844, 0.6583], ["O", 0.8384, 0.2563, 0.962], ["O", 0.4443, 0.8315, 0.8451], ["O", 0.2985, 0.85, 0.9158], ["O", 0.4455, 0.2119, 0.7562], ["O", 0.8314, 0.4395, 0.9115], ["O", 0.7339, 0.8019, 0.699], ["Ga", 0.5008, 0.3733, 0.7362], ["Ta", 0.2295, 0.5321, 0.9389], ["O", 0.737, 0.6893, 0.9192], ["O", 0.8672, 0.6194, 0.9631], ["O", 0.1977, 0.6195, 0.7425], ["O", 0.0458, 0.8298, 0.8181], ["O", 0.5984, 0.7957, 0.9591], ["Ga", 0.4784, 0.8521, 0.9401], ["O", 0.691, 0.4198, 0.8633], ["O", 0.8387, 0.8958, 0.8182], ["O", 0.4853, 0.8174, 0.6941], ["O", 0.5332, 0.0013, 0.6427], ["O", 0.4617, 0.9864, 0.9607], ["O", 0.0825, 0.1358, 0.8576], ["O", 0.4285, 0.4742, 0.7496], ["O", 0.2453, 0.5028, 0.793], ["Ga", 0.1355, 0.5775, 0.7797], ["O", 0.966, 0.4155, 0.7821], ["O", 0.6741, 0.5452, 0.6819], ["O", 0.6341, 0.2933, 0.6399], ["O", 0.0149, 0.0456, 0.6395], ["O", 0.9559, 0.4338, 0.7161], ["Ga", 0.3445, 0.7685, 0.721], ["O", 0.1564, 0.8786, 0.962], ["Ta", 0.7754, 0.5763, 0.8941], ["Ga", 0.5076, 0.3307, 0.943], ["Ga", 0.5345, 0.2672, 0.882], ["O", 0.7937, 0.5866, 0.8043], ["O", 0.705, 0.0296, 0.7926], ["Ga", 0.3664, 0.6606, 0.8212], ["O", 0.299, 0.9859, 0.7964], ["O", 0.657, 0.8171, 0.6418], ["O", 0.1507, 0.3408, 0.6407], ["O", 0.6992, 0.4588, 0.7412], ["O", 0.5099, 0.487, 0.9615], ["O", 0.9859, 0.6801, 0.7544], ["O", 0.2388, 0.5053, 0.6948], ["Ga", 0.0444, 0.6308, 0.7223], ["Ga", 0.7059, 0.8679, 0.7909], ["O", 0.3438, 0.515, 0.8458], ["Ga", 0.5101, 0.828, 0.6558], ["Ga", 0.6778, 0.1621, 0.6631], ["O", 0.9793, 0.7134, 0.9094], ["O", 0.5683, 0.9072, 0.9057], ["O", 0.7671, 0.0369, 0.8574], ["O", 0.1922, 0.7365, 0.696]]}, "structure_after_r2scan": {"lattice_angstrom": [[9.567, 5.524, 0.0], [-9.567, 5.524, 0.0], [0.0, 0.0, 46.61]], "sites_fractional": [["Ga", 0.0053, 0.5024, 0.6033], ["Ga", 0.1677, 0.8364, 0.6007], ["Ga", 0.9992, 0.0046, 0.6002], ["Ga", 0.1671, 0.3326, 0.6011], ["Ga", 0.3354, 0.6682, 0.6001], ["Ga", 0.334, 0.1671, 0.605], ["Ga", 0.4992, 0.4949, 0.6024], ["Ga", 0.6665, 0.8304, 0.6025], ["Ga", 0.5039, 0.0021, 0.6026], ["Ga", 0.6634, 0.3298, 0.6012], ["Ga", 0.8341, 0.6709, 0.6003], ["Ga", 0.8333, 0.1688, 0.6019], ["N", 0.1675, 0.6692, 0.5879], ["N", 0.3369, 0.0023, 0.5892], ["N", 0.1706, 0.169, 0.5879], ["N", 0.3342, 0.4996, 0.5884], ["N", 0.5011, 0.835, 0.5879], ["N", 0.4975, 0.3285, 0.5876], ["N", 0.6641, 0.6628, 0.5879], ["N", 0.8311, 0.0008, 0.5882], ["N", 0.6684, 0.1665, 0.5877], ["N", 0.8357, 0.5007, 0.59], ["N", 0.0017, 0.8382, 0.5873], ["N", 0.0004, 0.3355, 0.5882], ["Ga", 0.1666, 0.667, 0.5462], ["Ga", 0.3347, 0.0015, 0.547], ["Ga", 0.1685, 0.1675, 0.5464], ["Ga", 0.3338, 0.4997, 0.5464], ["Ga", 0.5006, 0.8342, 0.5464], ["Ga", 0.4988, 0.3321, 0.5464], ["Ga", 0.6655, 0.666, 0.5463], ["Ga", 0.8325, 0.0, 0.5464], ["Ga", 0.6668, 0.1662, 0.5462], ["Ga", 0.8338, 0.4997, 0.547], ["Ga", 0.0005, 0.8344, 0.5458], ["Ga", 0.9999, 0.3337, 0.5464], ["N", 0.0, 0.5, 0.5325], ["N", 0.1667, 0.8333, 0.5325], ["N", 0.0, 0.0, 0.5325], ["N", 0.1667, 0.3333, 0.5325], ["N", 0.3333, 0.6667, 0.5325], ["N", 0.3333, 0.1667, 0.5325], ["N", 0.5, 0.5, 0.5325], ["N", 0.6667, 0.8333, 0.5325], ["N", 0.5, 0.0, 0.5325], ["N", 0.6667, 0.3333, 0.5325], ["N", 0.8333, 0.6667, 0.5325], ["N", 0.8333, 0.1667, 0.5325], ["Ga", 0.0, 0.5, 0.4905], ["Ga", 0.1667, 0.8333, 0.4905], ["Ga", 0.0, 0.0, 0.4905], ["Ga", 0.1667, 0.3333, 0.4905], ["Ga", 0.3333, 0.6667, 0.4905], ["Ga", 0.3333, 0.1667, 0.4905], ["Ga", 0.5, 0.5, 0.4905], ["Ga", 0.6667, 0.8333, 0.4905], ["Ga", 0.5, 0.0, 0.4905], ["Ga", 0.6667, 0.3333, 0.4905], ["Ga", 0.8333, 0.6667, 0.4905], ["Ga", 0.8333, 0.1667, 0.4905], ["N", 0.1667, 0.6667, 0.4768], ["N", 0.3333, 1.0, 0.4768], ["N", 0.1667, 0.1667, 0.4768], ["N", 0.3333, 0.5, 0.4768], ["N", 0.5, 0.8333, 0.4768], ["N", 0.5, 0.3333, 0.4768], ["N", 0.6667, 0.6667, 0.4768], ["N", 0.8333, 1.0, 0.4768], ["N", 0.6667, 0.1667, 0.4768], ["N", 0.8333, 0.5, 0.4768], ["N", 0.0, 0.8333, 0.4768], ["N", 1.0, 0.3333, 0.4768], ["Ga", 0.1667, 0.6667, 0.4348], ["Ga", 0.3333, 1.0, 0.4348], ["Ga", 0.1667, 0.1667, 0.4348], ["Ga", 0.3333, 0.5, 0.4348], ["Ga", 0.5, 0.8333, 0.4348], ["Ga", 0.5, 0.3333, 0.4348], ["Ga", 0.6667, 0.6667, 0.4348], ["Ga", 0.8333, 1.0, 0.4348], ["Ga", 0.6667, 0.1667, 0.4348], ["Ga", 0.8333, 0.5, 0.4348], ["Ga", 0.0, 0.8333, 0.4348], ["Ga", 1.0, 0.3333, 0.4348], ["N", 0.0, 0.5, 0.4211], ["N", 0.1667, 0.8333, 0.4211], ["N", 0.0, 0.0, 0.4211], ["N", 0.1667, 0.3333, 0.4211], ["N", 0.3333, 0.6667, 0.4211], ["N", 0.3333, 0.1667, 0.4211], ["N", 0.5, 0.5, 0.4211], ["N", 0.6667, 0.8333, 0.4211], ["N", 0.5, 0.0, 0.4211], ["N", 0.6667, 0.3333, 0.4211], ["N", 0.8333, 0.6667, 0.4211], ["N", 0.8333, 0.1667, 0.4211], ["Ga", 0.0, 0.5, 0.3791], ["Ga", 0.1667, 0.8333, 0.3791], ["Ga", 0.0, 0.0, 0.3791], ["Ga", 0.1667, 0.3333, 0.3791], ["Ga", 0.3333, 0.6667, 0.3791], ["Ga", 0.3333, 0.1667, 0.3791], ["Ga", 0.5, 0.5, 0.3791], ["Ga", 0.6667, 0.8333, 0.3791], ["Ga", 0.5, 0.0, 0.3791], ["Ga", 0.6667, 0.3333, 0.3791], ["Ga", 0.8333, 0.6667, 0.3791], ["Ga", 0.8333, 0.1667, 0.3791], ["N", 0.1667, 0.6667, 0.3654], ["N", 0.3333, 1.0, 0.3654], ["N", 0.1667, 0.1667, 0.3654], ["N", 0.3333, 0.5, 0.3654], ["N", 0.5, 0.8333, 0.3654], ["N", 0.5, 0.3333, 0.3654], ["N", 0.6667, 0.6667, 0.3654], ["N", 0.8333, 1.0, 0.3654], ["N", 0.6667, 0.1667, 0.3654], ["N", 0.8333, 0.5, 0.3654], ["N", 0.0, 0.8333, 0.3654], ["N", 1.0, 0.3333, 0.3654], ["H", 0.3333, 1.0, 0.3435], ["H", 0.1667, 0.1667, 0.3435], ["H", 0.3333, 0.5, 0.3435], ["H", 0.5, 0.8333, 0.3435], ["H", 0.6667, 0.6667, 0.3435], ["H", 0.6667, 0.1667, 0.3435], ["H", 0.8333, 0.5, 0.3435], ["H", 0.0, 0.8333, 0.3435], ["H", 1.0, 0.3333, 0.3435], ["Ga", 0.0122, 0.504, 0.0038], ["Ga", 0.1649, 0.8364, 0.0008], ["Ga", 0.9885, 0.9854, 0.9968], ["Ga", 0.1663, 0.3311, 0.9988], ["Ga", 0.3362, 0.6719, 0.0023], ["Ga", 0.3301, 0.1646, 0.0011], ["Ga", 0.5007, 0.4985, 0.0004], ["Ga", 0.6652, 0.8313, 0.9966], ["Ga", 0.4955, 0.9981, 0.9997], ["Ga", 0.6601, 0.3289, 0.0037], ["Ga", 0.8358, 0.6584, 0.0001], ["Ga", 0.8337, 0.1766, 0.998], ["N", 0.1716, 0.6744, 0.0153], ["N", 0.3322, 0.0001, 0.0145], ["N", 0.1583, 0.1593, 0.0116], ["N", 0.3338, 0.5007, 0.0133], ["N", 0.5036, 0.836, 0.0138], ["N", 0.4954, 0.3321, 0.0153], ["N", 0.6702, 0.6671, 0.0122], ["N", 0.8291, 0.0033, 0.0106], ["N", 0.6624, 0.1625, 0.0138], ["N", 0.8351, 0.4921, 0.0151], ["N", 0.9964, 0.8278, 0.0148], ["N", 0.0037, 0.3321, 0.0146], ["Ga", 0.1676, 0.6687, 0.0567], ["Ga", 0.3335, 0.9999, 0.0559], ["Ga", 0.1644, 0.1651, 0.0546], ["Ga", 0.3331, 0.4996, 0.0555], ["Ga", 0.5015, 0.8345, 0.0555], ["Ga", 0.4989, 0.3332, 0.0566], ["Ga", 0.6677, 0.6677, 0.0549], ["Ga", 0.8326, 0.0005, 0.0539], ["Ga", 0.6663, 0.1652, 0.0557], ["Ga", 0.8338, 0.4997, 0.0565], ["Ga", 0.9996, 0.8331, 0.0558], ["Ga", 0.0003, 0.3321, 0.0559], ["N", 0.0, 0.5, 0.0695], ["N", 0.1667, 0.8333, 0.0695], ["N", 0.0, 0.0, 0.0695], ["N", 0.1667, 0.3333, 0.0695], ["N", 0.3333, 0.6667, 0.0695], ["N", 0.3333, 0.1667, 0.0695], ["N", 0.5, 0.5, 0.0695], ["N", 0.6667, 0.8333, 0.0695], ["N", 0.5, 0.0, 0.0695], ["N", 0.6667, 0.3333, 0.0695], ["N", 0.8333, 0.6667, 0.0695], ["N", 0.8333, 0.1667, 0.0695], ["Ga", 0.0, 0.5, 0.1114], ["Ga", 0.1667, 0.8333, 0.1114], ["Ga", 0.0, 0.0, 0.1114], ["Ga", 0.1667, 0.3333, 0.1114], ["Ga", 0.3333, 0.6667, 0.1114], ["Ga", 0.3333, 0.1667, 0.1114], ["Ga", 0.5, 0.5, 0.1114], ["Ga", 0.6667, 0.8333, 0.1114], ["Ga", 0.5, 0.0, 0.1114], ["Ga", 0.6667, 0.3333, 0.1114], ["Ga", 0.8333, 0.6667, 0.1114], ["Ga", 0.8333, 0.1667, 0.1114], ["N", 0.1667, 0.6667, 0.1252], ["N", 0.3333, 1.0, 0.1252], ["N", 0.1667, 0.1667, 0.1252], ["N", 0.3333, 0.5, 0.1252], ["N", 0.5, 0.8333, 0.1252], ["N", 0.5, 0.3333, 0.1252], ["N", 0.6667, 0.6667, 0.1252], ["N", 0.8333, 1.0, 0.1252], ["N", 0.6667, 0.1667, 0.1252], ["N", 0.8333, 0.5, 0.1252], ["N", 0.0, 0.8333, 0.1252], ["N", 1.0, 0.3333, 0.1252], ["Ga", 0.1667, 0.6667, 0.1672], ["Ga", 0.3333, 1.0, 0.1672], ["Ga", 0.1667, 0.1667, 0.1672], ["Ga", 0.3333, 0.5, 0.1672], ["Ga", 0.5, 0.8333, 0.1672], ["Ga", 0.5, 0.3333, 0.1672], ["Ga", 0.6667, 0.6667, 0.1672], ["Ga", 0.8333, 1.0, 0.1672], ["Ga", 0.6667, 0.1667, 0.1672], ["Ga", 0.8333, 0.5, 0.1672], ["Ga", 0.0, 0.8333, 0.1672], ["Ga", 1.0, 0.3333, 0.1672], ["N", 0.0, 0.5, 0.1809], ["N", 0.1667, 0.8333, 0.1809], ["N", 0.0, 0.0, 0.1809], ["N", 0.1667, 0.3333, 0.1809], ["N", 0.3333, 0.6667, 0.1809], ["N", 0.3333, 0.1667, 0.1809], ["N", 0.5, 0.5, 0.1809], ["N", 0.6667, 0.8333, 0.1809], ["N", 0.5, 0.0, 0.1809], ["N", 0.6667, 0.3333, 0.1809], ["N", 0.8333, 0.6667, 0.1809], ["N", 0.8333, 0.1667, 0.1809], ["Ga", 0.0, 0.5, 0.2229], ["Ga", 0.1667, 0.8333, 0.2229], ["Ga", 0.0, 0.0, 0.2229], ["Ga", 0.1667, 0.3333, 0.2229], ["Ga", 0.3333, 0.6667, 0.2229], ["Ga", 0.3333, 0.1667, 0.2229], ["Ga", 0.5, 0.5, 0.2229], ["Ga", 0.6667, 0.8333, 0.2229], ["Ga", 0.5, 0.0, 0.2229], ["Ga", 0.6667, 0.3333, 0.2229], ["Ga", 0.8333, 0.6667, 0.2229], ["Ga", 0.8333, 0.1667, 0.2229], ["N", 0.1667, 0.6667, 0.2366], ["N", 0.3333, 1.0, 0.2366], ["N", 0.1667, 0.1667, 0.2366], ["N", 0.3333, 0.5, 0.2366], ["N", 0.5, 0.8333, 0.2366], ["N", 0.5, 0.3333, 0.2366], ["N", 0.6667, 0.6667, 0.2366], ["N", 0.8333, 1.0, 0.2366], ["N", 0.6667, 0.1667, 0.2366], ["N", 0.8333, 0.5, 0.2366], ["N", 0.0, 0.8333, 0.2366], ["N", 1.0, 0.3333, 0.2366], ["H", 0.3333, 1.0, 0.2585], ["H", 0.1667, 0.1667, 0.2585], ["H", 0.3333, 0.5, 0.2585], ["H", 0.5, 0.8333, 0.2585], ["H", 0.6667, 0.6667, 0.2585], ["H", 0.6667, 0.1667, 0.2585], ["H", 0.8333, 0.5, 0.2585], ["H", 0.0, 0.8333, 0.2585], ["H", 1.0, 0.3333, 0.2585], ["O", 0.4671, 0.1632, 0.9172], ["O", 0.1769, 0.0128, 0.9113], ["O", 0.1358, 0.0217, 0.7444], ["Ta", 0.6734, 0.9019, 0.7165], ["Ga", 0.915, 0.0477, 0.8358], ["Ta", 0.3612, 0.3522, 0.8345], ["O", 0.8412, 0.1846, 0.6423], ["O", 0.2314, 0.2309, 0.8087], ["Ga", 0.7579, 0.3222, 0.7233], ["O", 0.1526, 0.8451, 0.6407], ["O", 0.5798, 0.4217, 0.9075], ["O", 0.2348, 0.6956, 0.805], ["Ga", 0.0866, 0.6895, 0.6635], ["Ga", 0.0236, 0.0849, 0.7301], ["O", 0.2759, 0.9765, 0.8581], ["O", 0.089, 0.2591, 0.7494], ["O", 0.0542, 0.5326, 0.6429], ["Ga", 0.0992, 0.3744, 0.7187], ["O", 0.7131, 0.7069, 0.7646], ["O", 0.1221, 0.5317, 0.9095], ["O", 0.6978, 0.2561, 0.8101], ["O", 0.9574, 0.183, 0.8072], ["O", 0.3149, 0.1433, 0.645], ["O", 0.0106, 0.9012, 0.685], ["Ga", 0.9676, 0.7905, 0.9432], ["O", 0.7143, 0.0464, 0.691], ["O", 0.1371, 0.6903, 0.8584], ["Ga", 0.1447, 0.0004, 0.6575], ["Ga", 0.192, 0.067, 0.8729], ["Ga", 0.8024, 0.5996, 0.7632], ["O", 0.4253, 0.2964, 0.6993], ["O", 0.3289, 0.8911, 0.7377], ["O", 0.7363, 0.1897, 0.749], ["Ta", 0.8542, 0.4218, 0.9494], ["O", 0.1778, 0.3585, 0.9594], ["O", 0.3976, 0.5803, 0.9208], ["Ga", 0.1395, 0.6991, 0.8962], ["Ga", 0.8711, 0.7317, 0.8251], ["Ga", 0.6901, 0.4053, 0.8229], ["O", 0.8369, 0.9828, 0.7395], ["O", 0.663, 0.347, 0.9637], ["O", 0.0446, 0.517, 0.9638], ["Ga", 0.2063, 0.507, 0.6586], ["Ta", 0.3077, 0.0029, 0.9344], ["Ga", 0.1291, 0.2915, 0.7882], ["O", 0.3651, 0.2481, 0.8675], ["O", 0.6514, 0.2621, 0.6906], ["O", 0.5243, 0.4024, 0.8162], ["O", 0.567, 0.1185, 0.868], ["O", 0.0334, 0.1918, 0.697], ["O", 0.3214, 0.6879, 0.9624], ["O", 0.8511, 0.7089, 0.6387], ["O", 0.4795, 0.4385, 0.6398], ["Ta", 0.8355, 0.7254, 0.6773], ["Ta", 0.5755, 0.9579, 0.8671], ["O", 0.9192, 0.9032, 0.9619], ["O", 0.9339, 0.6325, 0.689], ["Ga", 0.5717, 0.6353, 0.9364], ["O", 0.5171, 0.7737, 0.7428], ["O", 0.5233, 0.6973, 0.7986], ["O", 0.3419, 0.6691, 0.6402], ["O", 0.8126, 0.6789, 0.8616], ["Ta", 0.2208, 0.8378, 0.8298], ["Ta", 0.2911, 0.0099, 0.7582], ["O", 0.3541, 0.1712, 0.962], ["Ga", 0.5126, 0.6205, 0.7623], ["Ta", 0.5424, 0.3587, 0.6677], ["Ta", 0.8008, 0.2059, 0.7867], ["Ga", 0.993, 0.1777, 0.6588], ["O", 0.838, 0.2513, 0.9615], ["O", 0.4311, 0.8238, 0.8433], ["O", 0.2979, 0.8403, 0.9161], ["O", 0.4419, 0.1844, 0.7539], ["O", 0.8286, 0.4314, 0.9112], ["O", 0.7235, 0.7857, 0.6979], ["Ga", 0.4949, 0.3506, 0.736], ["Ta", 0.2263, 0.5227, 0.9392], ["O", 0.7336, 0.6813, 0.9181], ["O", 0.8685, 0.6148, 0.9629], ["O", 0.1871, 0.5868, 0.742], ["O", 0.0544, 0.8186, 0.8188], ["O", 0.5983, 0.7904, 0.9585], ["Ga", 0.4749, 0.8428, 0.9393], ["O", 0.6895, 0.4091, 0.8627], ["O", 0.8398, 0.8749, 0.8162], ["O", 0.48, 0.8129, 0.6938], ["O", 0.5306, 0.9953, 0.6423], ["O", 0.4632, 0.9795, 0.9603], ["O", 0.0597, 0.096, 0.8594], ["O", 0.4202, 0.4479, 0.7503], ["O", 0.2416, 0.4792, 0.7933], ["Ga", 0.1296, 0.5515, 0.7799], ["O", 0.9579, 0.3942, 0.7817], ["O", 0.673, 0.5323, 0.6814], ["O", 0.6329, 0.2879, 0.6397], ["O", 0.0136, 0.0406, 0.6395], ["O", 0.9491, 0.4124, 0.7146], ["Ga", 0.338, 0.7409, 0.7212], ["O", 0.1566, 0.8738, 0.9618], ["Ta", 0.7739, 0.5684, 0.8935], ["Ga", 0.5074, 0.3248, 0.9424], ["Ga", 0.535, 0.2577, 0.8817], ["O", 0.8031, 0.57, 0.8036], ["O", 0.7017, 0.0069, 0.791], ["Ga", 0.364, 0.646, 0.8202], ["O", 0.3029, 0.9692, 0.7965], ["O", 0.6516, 0.8114, 0.641], ["O", 0.1457, 0.3354, 0.6408], ["O", 0.6937, 0.4372, 0.7411], ["O", 0.5109, 0.4819, 0.9611], ["O", 0.9817, 0.6635, 0.753], ["O", 0.2401, 0.4874, 0.6949], ["Ga", 0.0385, 0.6082, 0.7217], ["Ga", 0.7042, 0.8458, 0.7898], ["O", 0.3581, 0.5117, 0.8456], ["Ga", 0.5065, 0.822, 0.6557], ["Ga", 0.6752, 0.1509, 0.6633], ["O", 0.9791, 0.7054, 0.9092], ["O", 0.5604, 0.8894, 0.9044], ["O", 0.7526, 0.0094, 0.8548], ["O", 0.188, 0.7081, 0.6952]]}, "definitions": "The barrier for holes is the channel's valence edge less the insulator's, and that for electrons is the insulator's conduction edge less the channel's. By our own rule, the glass's valence edge passes over one filled level for every 20 anions, which in oxides usually puts it 0.2 to 0.7 eV under the highest, and with nitrogen can put it further. Its conduction edge passes over up to as many empty levels that are spread over fewer than ten atoms.", "notes_on_the_results": {"known_limit": "Against 12 measured cases on GaN and SiC, ten of this method's conduction edges were within about 0.8 eV, as often high as low. MgO's was about 3 eV too low, and that of an oxide of Al and Ti 1.5 eV too high. So a change in the barrier for electrons between insulators was no better than predicting none. "}, "run_times": ["r²SCAN and HSE06 on the channel's crystal (4 atoms): 11 s on 16 vCPUs (Intel Xeon).", "melt, quench and vibrations of the glass with PET-MAD, 6 runs (112 atoms): 1,640 to 2,777 s each on 4 vCPUs (AMD EPYC).", "r²SCAN relaxation of the glass in the DFT code, 6 runs (112 atoms): 153 to 510 s each on 16 vCPUs (AMD EPYC, Intel Xeon).", "levels of the glass in the DFT code, once with HSE06 and twice with dielectric-dependent PBE0, 6 runs (112 atoms): 334 to 880 s each on 16 vCPUs (AMD EPYC, Intel Xeon).", "melt and quench of the insulator on the channel with PET-MAD, 10 runs (289 atoms): 1,078 to 2,201 s each on 16 vCPUs (AMD EPYC).", "r²SCAN relaxation of the stack in the DFT code, 10 runs (379 atoms): 323 to 962 s each on 16 vCPUs (AMD EPYC, Intel Xeon)."]}